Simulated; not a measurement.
{"what": "The least recoil energy that knocks N off a surface, as in sputtering and in the ion step of plasma atomic layer etching", "surface": "GaN(10-10), with one F on each top Ga and one H on each top N", "kick": "It's given to the N atom, along the outward normal.", "series": "Other records change the material, its ending, the modifier, its coverage, the kicked atoms or the angle.", "method": "Born–Oppenheimer molecular dynamics in plane-wave PAW DFT, with r²SCAN in VASP, a cutoff of 400 eV and no dipole correction. It has Γ alone, Gaussian smearing of 0.08 eV, whose free energy it follows, and the PAW files F, Ga_d, H and N.", "search": "The kicked atoms are given one common velocity, and the rest start still, at 0 K. Velocity Verlet moves them on VASP's forces, with no thermostat and a time step that keeps each move under about 0.1 Å. As bonds stretch, the electrons are solved again from spin-polarised starts, and a lower state is taken. A trial near the threshold then goes back to about where that state became the lower. The energy that it still gains is added to the outward motion of the kicked atoms and their ligands. A trial ends once the leading atom has turned back, or has come clear, with whatever it carries, by 2.5 Å more than the covalent radii's sum and at least 4 Å, or by 0.8 Å less once it's over the whole slab and pulled by under 0.2 eV/Å. One that does neither in 1.6 ps or 700 steps, or that nears the slab's next image, counts as not leaving. One that is clear counts as leaving if it has energy to spare. That is its kinetic energy along the normal, less the binding that remains and the numerical drift of the total energy, of which a hot molecule, or one with atoms that weren't kicked, is charged only its rise's share. The binding comes from the slab and the fragment calculated apart, each neutral and as it stands. Kicks are tried until one that takes it off and one that doesn't lie within 6%. That assumes that a stronger kick never does less, which can fail where the atom runs into others or can take them with it. Where that seemed likely, a weaker kick was tried too.", "limits": "This is one site and one direction, and counts only the first flight. What leaves is taken to be neutral, and the electrons stay in their lowest state that was found. Their total spin is free to change, which a real flight may be too quick for, and would then cost more. There are no vibrations, which would spread the threshold, and no spin–orbit coupling, which would lower it for a heavy open-shell atom. It isn't the ion energy at which sputtering begins, since an ion passes on only part of its energy, and that has to be turned outwards.", "check_against_measurements": "Three thresholds in r²SCAN were checked against electron-beam damage. A threshold's largest part is the energy to free an atom, which was checked by 24 elements' cohesive energies, without zero-point or spin–orbit terms. In r²SCAN those are a mean of 0.36 eV (6%) off, and the differences between elements 0.51 eV (25%), of which 94% have the right sign. The three thresholds meet the marks that were set beforehand, and those differences miss theirs, of 20%. Neither check has a surface of this sort, so it's unchecked.", "slab": "Ga₄₈F₁₂H₁₂N₄₈, over 99 Å². The slab was cut from the bulk crystal, with 4 bilayers and the same ending on its back. That and the lowest 2 bilayers are held. The best arrangements from annealing with the learned potential PET-MAD-S were at most 0.01 eV lower in DFT. Its lattice is r²SCAN+rVV10's, from our DFT code. Its free atoms were relaxed in r²SCAN in VASP, to a largest force of 0.03 eV/Å.", "threshold_in_r²SCAN": {"eV": 14.5, "between_eV": [14.13, 14.82], "found": "as the middle of those two kicks, to within 2.4%", "the_N_leaves_just_above_it_as": "N", "ratio_to_the_frozen_removal_energy": 1.55}, "the_kicked_atoms": {"about": "In r²SCAN, before the kick. Bonds are judged by distance, up to 1.25 times the covalent radii's sum, but none is counted between a compound's cations, and only one for an H on a non-metal. Bader's charges scatter by about 0.1 e between like atoms.", "kicked_mass_Da": 14.0, "depth_of_the_N_under_the_highest_atom_Å": 2.53, "bonds_to_the_rest_Å": {"N–Ga": [1.94, 1.94, 1.94, 1.94]}, "in_the_way": "Going straight, a kicked N would pass 1.70 Å from Ga 84. They're 1.94 Å apart at rest, and their covalent radii sum to 1.93. So it probably has to squeeze past, and the threshold may not be a measure of its bonds alone.", "Bader_charges_e": {"the_kicked_N": -1.61, "mean_of_the_atoms_that_hold_it": {"Ga": 1.68}}, "the_slab's_gap_on_these_k_points_eV": 2.91}, "frozen_removal_energy": {"about": "The energy to take the kicked atoms far away with every atom frozen, theirs and the slab's, as single points on the r²SCAN structure. The slab and the free atoms are each neutral, and each the lowest that a few starting spins led to. The other methods start from r²SCAN's electronic states, and only rVV10 has long-range dispersion. Nothing relaxes, so it's more than a desorption energy.", "eV": {"r²SCAN": 9.35, "r²SCAN+rVV10": 9.47, "PBEsol": 9.56, "RPBE": 8.5, "HSE06": 9.47}, "the_methods": "agree that it costs energy", "spread_eV": 1.07, "spread_%_of_r²SCAN's": 11.4, "moments_in_r²SCAN_μB": {"free N": 3, "the slab that is left": 0.9}}, "trials_in_r²SCAN": [{"kick_eV": 13.39, "outcome": "the N turned back", "after_fs": 82, "steps_calculated": 74, "highest_rise_Å": 2.69, "gained_by_changes_of_spin_state_eV": 0.24, "drift_of_the_total_energy_%_of_the_kick": 1.3}, {"kick_eV": 14.13, "outcome": "the N turned back", "after_fs": 186, "steps_calculated": 137, "highest_rise_Å": 3.76, "gained_by_changes_of_spin_state_eV": 0.05, "drift_of_the_total_energy_%_of_the_kick": 1.9}, {"kick_eV": 14.82, "outcome": "N leaves", "after_fs": 73, "steps_calculated": 68, "highest_rise_Å": 4.58, "kinetic_energy_along_the_normal_eV": 1.19, "binding_that_remains_eV": 0.07, "spare_eV": 0.97, "gained_by_changes_of_spin_state_eV": 0.21, "drift_of_the_total_energy_%_of_the_kick": 1.0}, {"kick_eV": 16.74, "outcome": "N leaves", "after_fs": 50, "steps_calculated": 54, "highest_rise_Å": 4.44, "kinetic_energy_along_the_normal_eV": 3.55, "binding_that_remains_eV": 0.07, "spare_eV": 3.34, "gained_by_changes_of_spin_state_eV": 0.69, "drift_of_the_total_energy_%_of_the_kick": 0.9}], "least_energy_of_a_particle_that_could_give_the_kick": {"about": "By the kinematics of one elastic head-on collision, from the r²SCAN threshold. They hold only for one direct hit from behind the atom, as by an electron that has crossed a thin foil, and aren't thresholds for a plasma's ions.", "an_ion_eV": {"He": 20.9, "Ne": 15.0, "Ar": 18.8, "Kr": 29.5, "Xe": 41.5}, "an_electron_keV": 85.3}, "tests_of_the_method": {"The frozen removal energy in r²SCAN on a shifted 2×2 mesh": {"eV": 9.46, "difference_eV": 0.11, "difference_%": 1.2}}, "structure": {"about": "In Å, with atoms counted from 0.", "cell": [[10.845, 0.0, 0.0], [-4.937, 9.095, 0.0], [0.0, 0.0, 26.3]], "symbols": ["Ga", "Ga", "Ga", "Ga", "Ga", "Ga", "N", "N", "N", "N", "N", "N", "Ga", "Ga", "Ga", "Ga", "Ga", "Ga", "N", "N", "N", "N", "N", "N", "Ga", "Ga", "Ga", "Ga", "Ga", "Ga", "N", "N", "N", "N", "N", "N", "Ga", "Ga", "Ga", "Ga", "Ga", "Ga", "N", "N", "N", "N", "N", "N", "Ga", "Ga", "Ga", "Ga", "Ga", "Ga", "N", "N", "N", "N", "N", "N", "Ga", "Ga", "Ga", "Ga", "Ga", "Ga", "N", "N", "N", "N", "N", "N", "Ga", "Ga", "Ga", "Ga", "Ga", "Ga", "N", "N", "N", "N", "N", "N", "Ga", "Ga", "Ga", "Ga", "Ga", "Ga", "N", "N", "N", "N", "N", "N", "F", "F", "F", "F", "F", "F", "H", "H", "H", "H", "H", "H", "F", "F", "F", "F", "F", "F", "H", "H", "H", "H", "H", "H"], "positions": [[4.201, 2.25, 3.594], [1.732, 6.798, 3.594], [6.993, 3.766, 3.594], [4.524, 8.314, 3.594], [-1.06, 5.282, 3.594], [1.409, 0.734, 3.594], [3.276, 3.954, 3.599], [0.807, 8.502, 3.599], [6.068, 5.47, 3.599], [8.537, 0.923, 3.599], [-1.985, 6.986, 3.599], [0.484, 2.439, 3.599], [4.343, 5.319, 4.478], [6.811, 0.772, 4.478], [-3.71, 6.835, 4.478], [-1.242, 2.288, 4.478], [-0.918, 8.351, 4.478], [1.55, 3.803, 4.478], [3.421, 7.016, 4.52], [5.89, 2.469, 4.52], [-4.632, 8.532, 4.52], [-2.163, 3.984, 4.52], [3.098, 0.953, 4.52], [0.629, 5.5, 4.52], [5.585, 3.032, 6.345], [3.116, 7.579, 6.344], [-2.469, 4.547, 6.345], [0.0, 0.0, 6.344], [0.324, 6.063, 6.344], [2.792, 1.516, 6.345], [4.654, 4.746, 6.312], [7.122, 0.198, 6.312], [-3.399, 6.262, 6.312], [-0.931, 1.714, 6.311], [-0.607, 7.778, 6.311], [1.862, 3.23, 6.311], [5.746, 6.063, 7.238], [8.214, 1.516, 7.238], [-2.307, 7.579, 7.237], [0.162, 3.032, 7.237], [5.423, 0.0, 7.237], [2.954, 4.548, 7.237], [4.816, 7.777, 7.264], [7.284, 3.23, 7.265], [1.7, 0.198, 7.264], [-0.769, 4.745, 7.264], [4.492, 1.714, 7.264], [2.023, 6.261, 7.264], [6.981, 3.789, 9.108], [4.512, 8.336, 9.107], [-1.072, 5.304, 9.107], [1.396, 0.757, 9.107], [1.72, 6.82, 9.107], [4.189, 2.273, 9.107], [6.05, 5.504, 9.079], [8.519, 0.956, 9.079], [-2.003, 7.02, 9.078], [0.466, 2.472, 9.078], [0.789, 8.535, 9.078], [3.258, 3.988, 9.078], [-3.701, 6.817, 10.007], [-1.232, 2.269, 10.007], [-0.908, 8.332, 10.007], [1.56, 3.785, 10.007], [6.821, 0.753, 10.007], [4.352, 5.301, 10.007], [-4.633, 8.534, 10.038], [-2.164, 3.986, 10.039], [3.097, 0.955, 10.038], [0.628, 5.502, 10.038], [5.889, 2.47, 10.039], [3.42, 7.018, 10.038], [-2.475, 4.558, 11.874], [-0.006, 0.01, 11.874], [0.317, 6.074, 11.874], [2.786, 1.526, 11.874], [3.11, 7.589, 11.874], [5.578, 3.042, 11.874], [-3.397, 6.258, 11.836], [-0.929, 1.71, 11.836], [-0.605, 7.774, 11.836], [1.864, 3.226, 11.836], [7.124, 0.195, 11.836], [4.656, 4.742, 11.836], [-2.296, 7.557, 12.763], [0.173, 3.01, 12.763], [0.497, 9.073, 12.763], [2.965, 4.526, 12.763], [8.226, 1.494, 12.763], [5.757, 6.041, 12.763], [1.717, 0.167, 12.761], [-0.752, 4.714, 12.762], [4.509, 1.683, 12.762], [2.04, 6.23, 12.762], [7.301, 3.198, 12.761], [4.832, 7.746, 12.762], [-1.916, 6.868, 14.362], [0.552, 2.319, 14.362], [0.876, 8.384, 14.362], [3.344, 3.835, 14.362], [8.605, 0.804, 14.362], [6.137, 5.352, 14.362], [1.527, 0.517, 13.711], [-0.942, 5.064, 13.712], [4.319, 2.032, 13.711], [1.85, 6.58, 13.711], [7.111, 3.548, 13.711], [4.643, 8.096, 13.711], [4.566, 1.578, 2.001], [2.098, 6.124, 2.0], [7.358, 3.093, 2.001], [4.89, 7.641, 2.0], [-0.695, 4.609, 2.0], [1.775, 0.061, 2.0], [3.095, 4.287, 2.646], [0.626, 8.835, 2.646], [5.887, 5.803, 2.646], [8.356, 1.256, 2.646], [-2.166, 7.319, 2.646], [0.303, 2.772, 2.646]], "held_atoms": [0, 1, 2, 3, 4, 5, 6, 7, 8, 9, 10, 11, 12, 13, 14, 15, 16, 17, 18, 19, 20, 21, 22, 23, 24, 25, 26, 27, 28, 29, 30, 31, 32, 33, 34, 35, 36, 37, 38, 39, 40, 41, 42, 43, 44, 45, 46, 47, 108, 109, 110, 111, 112, 113, 114, 115, 116, 117, 118, 119], "kicked_atoms": [78], "direction_of_the_kick": [0, 0, 1], "moves_of_over_0.2_Å_by_the_end_of_the_trial_at_14.82_eV": {"Ga 72": [-0.11, 0.2, 0.15], "N 78": [0.65, -1.19, 4.58], "Ga 84": [0.09, -0.04, 0.44], "Ga 89": [-0.02, -0.1, 0.44], "F 96": [0.94, 1.03, -0.07], "F 98": [0.36, 0.14, -0.01], "F 99": [-0.32, -0.23, -0.01], "F 101": [-1.38, -0.22, -0.06], "H 103": [0.15, -0.09, 0.15], "H 106": [-0.01, -0.17, 0.15]}}, "run_times": ["r²SCAN relaxation in VASP (120 atoms): 674 s on 32 vCPUs (AMD EPYC).", "single point in VASP (r²SCAN), 6 runs (119 to 120 atoms): 191 to 875 s each on 32 vCPUs (AMD EPYC, Intel Xeon).", "single points of a free atom or molecule in VASP, in several spin states (r²SCAN) (1 atoms): 18 s on 16 vCPUs (AMD EPYC).", "a leg of a r²SCAN trajectory in VASP, 15 runs (120 atoms): 1,549 to 7,469 s each on 32 vCPUs (AMD EPYC, Intel Xeon).", "single points in VASP (r²SCAN, r²SCAN+rVV10, PBEsol, RPBE), 2 runs (119 to 120 atoms): 328 to 652 s each on 32 vCPUs (AMD EPYC).", "single points of a free atom or molecule in VASP, in several spin states (r²SCAN, r²SCAN+rVV10, PBEsol, RPBE) (1 atoms): 28 s on 16 vCPUs (AMD EPYC).", "r²SCAN single point in VASP, with Bader's charges by critic2 (120 atoms): 165 s on 32 vCPUs (AMD EPYC).", "single points in VASP (r²SCAN, HSE06), 2 runs (119 to 120 atoms): 1,279 to 1,873 s each on 32 vCPUs (AMD EPYC).", "single points of a free atom or molecule in VASP, in several spin states (r²SCAN, HSE06) (1 atoms): 52 s on 16 vCPUs (AMD EPYC)."]}